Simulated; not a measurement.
{"formula": "CaSc4Al5", "space_group": "P4/mmm", "property": "relaxed structure and formation energy", "method": {"name": "r²SCAN", "program": "dft", "known_error": "On alloys and other crystals with few anions or none in our tests, it missed measured formation enthalpies by 0.05 eV per atom and volumes by 1.5% on average. Its competing phases and elements may have used any of our builds. Put on one zero, their energies agreed within 0.13 meV per atom in nine of ten, but about one magnetic run in fifty ended in another state."}, "notes": ["A learned potential took the relaxation's first steps, and DFT finished it. No distortion of lower symmetry was looked for, except any that an order of spins or orbitals brings, so the crystal may be unstable against one.", "The hull is built from a list of measured and predicted phases of these elements, in the same method. Most of those were relaxed by a learned potential and then loosely by DFT, which in a few left the potential's cell as it was.", "In our tests the cohesive energies of 22 transition metals missed by 0.4 eV per atom on average, and a compound carries its elements' errors in proportion.", "The states at the Fermi level are averaged over about 0.1 eV.", "A label such as Sc1 counts that element's sites, in the structure's order.", "The formation energy is relative to fcc Ca, hcp Sc (ferromagnetic in r²SCAN, unlike the real metal; the moments lower that metal by about 40 meV per Sc atom) and fcc Al.", "Our list of phases has no other structure of this formula, so none was compared."], "values": {"formation_energy_eV_per_atom": -0.412, "energy_above_hull_meV_per_atom": 36, "cohesive_energy_eV_per_atom": 4.03, "band_gap_eV": 0.0, "states_at_fermi_level_per_eV_per_atom": 0.43, "unenhanced_sommerfeld_coefficient_mJ_per_K2_per_mol_of_atoms": 1.01, "density_g_per_cm3": 2.91, "volume_Å3_per_atom": 20.25, "magnetic_order": "none", "dimensions_of_bonding": 3, "is_polar": false, "nearest_neighbours_Å": {"Sc–Al": 2.91, "Ca–Al": 3.19}, "neighbours": {"Ca": "8 Al at 3.19 Å and 4 Ca at 3.41 Å", "Sc1": "8 Al (4 at 2.91 and 4 at 2.93 Å) and 5 Sc (1 at 3.33 and 4 at 3.41 Å)", "Sc2": "8 Al at 2.93 Å and 6 Sc (1 at 3.31, 1 at 3.33 and 4 at 3.41 Å)", "Al1": "8 Sc at 2.93 Å and 6 Al (2 at 3.32 and 4 at 3.41 Å)", "Al2": "4 Sc at 2.91 Å, 4 Ca at 3.19 Å and 1 Al at 3.30 Å", "Al3": "8 Sc at 2.93 Å and 6 Al (1 at 3.30, 1 at 3.32 and 4 at 3.41 Å)"}, "shortest_distances_of_other_pairs_Å": {"Ca–Sc": 3.72}, "lowest_mixture_of_other_formulas": [{"formula": "ScAl", "space_group": "Pbam", "share_of_atoms": 0.675, "formation_energy_eV_per_atom": -0.479, "structure_is_from": "OQMD"}, {"formula": "ScAl2", "space_group": "Fd-3m", "share_of_atoms": 0.188, "formation_energy_eV_per_atom": -0.53, "structure_is_from": "the Materials Project"}, {"formula": "Ca8Al3", "space_group": "P-1", "share_of_atoms": 0.138, "formation_energy_eV_per_atom": -0.185, "structure_is_from": "the Materials Project"}], "energy_above_that_mixture_meV_per_atom": 36}, "structure": {"cell": {"a": 3.411, "c": 17.405}, "sites": [["Ca", "1a", 0, 0, 0], ["Sc", "2g", 0, 0, 0.2137], ["Sc", "2g", 0, 0, 0.4049], ["Al", "1d", 0.5, 0.5, 0.5], ["Al", "2h", 0.5, 0.5, 0.1199], ["Al", "2h", 0.5, 0.5, 0.3094]], "relaxed_in": "r²SCAN", "before_relaxation": {"source": "a calculated one from the Alexandria database", "space_group": "P4/mmm", "cell": {"a": 3.405, "c": 17.545}, "sites": [["Ca", "1a", 0, 0, 0], ["Sc", "2g", 0, 0, 0.2138], ["Sc", "2g", 0, 0, 0.4051], ["Al", "1d", 0.5, 0.5, 0.5], ["Al", "2h", 0.5, 0.5, 0.1192], ["Al", "2h", 0.5, 0.5, 0.3096]]}}, "notes_on_the_results": {"notes": ["The relaxed crystal is itself among the listed phases, one from Alexandria.", "No lower state came from starting with parallel or opposed spins."]}, "run_times": {"relaxation_and_ground_state": ["The learned potential PET-MAD, first guess at the structure, which DFT may not use (10 atoms): 13 s on 4 vCPUs (AMD EPYC).", "r²SCAN single point, 11 runs: from 8 s (10 atoms, 162 k-points, light settings) to 24 s (10 atoms, 162 k-points, spin-polarised, light settings) on 4 vCPUs (AMD EPYC), summing to 3.0 min.", "r²SCAN relaxation (10 atoms, 256 k-points, 4 steps): 8 s on 16 vCPUs (AMD EPYC).", "r²SCAN single point with band energies (10 atoms, 256 k-points, bands at 126 k-points): 7 s on 16 vCPUs (AMD EPYC).", "Together these used 17 vCPU-minutes."]}}